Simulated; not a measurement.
{"title": "Hf dissolved in ZrB₂", "series": ["Guests in ZrB₂, on the Zr site", "Hf in conducting borides, oxides and phosphides, on a metal's site"], "method": "Plane-wave PAW DFT in our DFT code, in a neutral periodic cell of the ideal crystal, of fixed size, at 0 K, with no zero-point energy or spin–orbit coupling. The learned potential PET-OMat-S 1.0 proposed starting structures, and gives none of the values. r²SCAN relaxed them with quicker settings: a 2×2×2 k-mesh, a smearing of 0.2 eV, coarser grids, larger cores for a host's late metals, and plane waves that fade out around 390 eV. r²SCAN's energies are single points at those structures, on a 5×5×5 mesh (interpolated from a coarser one) with that cutoff at 390 eV and a search for lower electronic and magnetic states, and are extrapolated from a smearing of 0.1 eV to none. PBEsol, RPBE and optB86b-vdW gave single points on the coarse mesh, with spin only where r²SCAN has moments and with those structures stretched to each one's own lattice, and take r²SCAN's correction for the mesh.", "definitions": "A solution energy is that of putting one guest atom in the crystal, and is positive where that costs energy. The guest comes from hexagonal close-packed Hf. A removed host atom goes to a reservoir at either of two limits. Each is where the host meets that pure element (hexagonal close-packed Zr; α-rhombohedral B) or, if that comes first, where the other element's vacancies cost nothing. Each method has its own limits, which are named as in r²SCAN. These are outer bounds, which ignore antisites, the host's other compounds and any that the guest would form. A relaxation volume is by how much the defect would swell the crystal at a fixed shape (which the bulk modulus also assumes), from the cell's pressure. The strain energy is roughly what that swelling would take off the solution energy, and hasn't been taken off. A route's highest saddle includes the making of any vacancy, and so is its activation energy in equilibrium, along its easiest direction. Routes and sites that aren't listed aren't compared, and may be lower.", "known_errors": "These solution energies haven't been checked against measurements. In compounds, activation energies were on average 51% off the measured ones, and 9 of 10 were too high. That misses our mark for the values. In tests, a final mesh 1.6 times as dense moved 9 solution energies by 0.03 eV on average (0.9% of their size, and 0.06 eV at most). Cells of twice the size moved 15 solution energies by 0.05 eV on average (1.4% of their size, and 0.19 eV at most). VASP in our DFT code's place moved 9 solution energies by 0.01 eV on average (0.3% of their size, and 0.03 eV at most).", "doubts": ["Some of these results are doubtful; see the notes after them."], "host": {"name": "ZrB₂", "structure": "AlB₂ type", "space_group": "P6/mmm (191)", "r²SCAN lattice constants, Å": [3.168, 3.168, 3.551], "r²SCAN bulk modulus, GPa": 243, "supercell": "192 sites, at least 12.67 Å from their images", "formation energy, eV per atom": {"r²SCAN": -1.07, "PBEsol": -1.08, "RPBE": -1.0, "optB86b-vdW": -1.05}, "r²SCAN mean Bader charges, e": {"Zr": 1.65, "B": -0.83}, "r²SCAN chemical potentials, in eV from the pure elements'": {"Zr-rich": {"Zr": 0.0, "B": -1.6}, "B-rich": {"Zr": -3.2, "B": 0.0}}}, "sites": {"on the Zr site": {"solution energy, eV": {"against pure Zr": {"r²SCAN": 0.0, "PBEsol": 0.01, "RPBE": 0.05, "optB86b-vdW": 0.04}, "Zr-rich": {"r²SCAN": 0.0, "PBEsol": 0.01, "RPBE": 0.05, "optB86b-vdW": 0.04}, "B-rich": {"r²SCAN": -3.2, "PBEsol": -3.23, "RPBE": -2.94, "optB86b-vdW": -3.12}}, "agreement": "r²SCAN, PBEsol, RPBE and optB86b-vdW put its value against pure Zr from 0.00 to 0.05 eV.", "in r²SCAN": {"guest's nearest atoms' distances, Å": {"B": [2.54, 2.54, 2.54, 2.54, 2.54, 2.54, 2.54, 2.54, 2.54, 2.54, 2.54, 2.54], "Zr": [3.17, 3.17, 3.17, 3.17, 3.17, 3.17]}, "guest's Bader charge, e": 1.7, "guest's Bader volume, Å³": 11.8, "guest's moment, μB": 0.0, "relaxation volume, Å³": -1.2, "those distances in the perfect crystal, Å": {"B": [2.55, 2.55, 2.55, 2.55, 2.55, 2.55, 2.55, 2.55, 2.55, 2.55, 2.55, 2.55], "Zr": [3.17, 3.17, 3.17, 3.17, 3.17, 3.17]}, "guest's distance from the site, Å": 0.0, "largest move of a host atom, Å": 0.01, "strain energy of the fixed cell, eV": 0.0, "atoms around the guest (x y z from it, Å)": "B 0.00 -1.82 1.77; B -1.58 -0.91 1.77; B 0.00 -1.82 -1.77; B -1.58 -0.91 -1.77; B 0.00 1.82 1.77; B 0.00 1.82 -1.77; B 1.58 0.91 1.77; B 1.58 -0.91 1.77; B 1.58 0.91 -1.77; B -1.58 0.91 1.77; B -1.58 0.91 -1.77; B 1.58 -0.91 -1.77; Zr -1.58 -2.74 0.00; Zr 1.58 -2.74 0.00; Zr -3.17 0.00 0.00; Zr 1.58 2.74 0.00; Zr -1.58 2.74 0.00; Zr 3.17 0.00 0.00"}}}, "compared": {"Zr-rich": {"each route's highest saddle over the guest on its lowest site, eV": {"by Zr vacancies": {"r²SCAN": 11.41, "PBEsol": 12.01, "RPBE": 10.98, "optB86b-vdW": 11.51}}}, "B-rich": {"each route's highest saddle over the guest on its lowest site, eV": {"by Zr vacancies": {"r²SCAN": 8.22, "PBEsol": 8.77, "RPBE": 7.99, "optB86b-vdW": 8.35}}}}, "notes_on_the_results": {"doubts": ["The route by Zr vacancies has doubts, which its own record lists."]}, "run_times": ["r²SCAN relaxation of the perfect supercell, in our DFT code (192 atoms): 78 s on 16 vCPUs (AMD EPYC).", "r²SCAN single points at the full cutoff, on the fine mesh with a search for lower electronic states, and on the coarse mesh, in our DFT code (192 atoms): 706 s on 16 vCPUs (Intel Xeon).", "single points in PBEsol, RPBE, optB86b-vdW, in our DFT code (192 atoms): 275 s on 8 vCPUs (AMD EPYC).", "relaxations of a reference crystal or molecule in each functional, in our DFT code, 8 runs (2 to 36 atoms): 6 to 49 s each on 8 vCPUs (AMD EPYC).", "a search for single sites' forms with the learned potential PET-OMat-S 1.0, which only proposes structures (192 atoms): 152 s on 4 vCPUs (AMD EPYC).", "r²SCAN relaxations of one site, in our DFT code (192 atoms): 126 s on 8 vCPUs (AMD EPYC 9755).", "r²SCAN single points at the full cutoff, on the fine mesh with a search for lower electronic states, and on the coarse mesh, in our DFT code (192 atoms): 30 s on one H100.", "single points in PBEsol, RPBE, optB86b-vdW, in our DFT code (192 atoms): 11 s on one H100."]}